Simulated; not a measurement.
{"formula": "BaLaPdS3", "space_group": "Cmcm", "property": "electric field gradients and quadrupole couplings", "method": {"name": "r²SCAN+rVV10", "program": "dft", "known_error": "In our tests on 74 crystals, 83 quadrupole couplings of various elements lay typically 10% from the measured ones, and within 25% four times in five, though small ones can be far off."}, "notes": ["The gradients are for atoms at rest. Vzz is the tensor's principal value of largest size. A coupling is the size of eQVzz/h, for the isotope's tabulated quadrupole moment Q (Stone, IAEA, INDC(NDS)-0833, 2021). A site's number counts its element's sites in the structure's order."], "caution": "Some of these results are doubtful; see the notes after them.", "structure": {"cell": {"a": 4.109, "b": 13.612, "c": 10.742}, "sites": [["Ba", "4c", 0, 0.2528, 0.25], ["La", "4a", 0, 0, 0], ["Pd", "4c", 0, 0.521, 0.25], ["S", "4c", 0, 0.9272, 0.25], ["S", "8f", 0, 0.3599, 0.5709]], "relaxed_in": "r²SCAN+rVV10", "starting_structure": "a calculated one from the Alexandria database"}, "values": {"sites": {"Ba": {"Vzz_1e21_V_per_m2": 2.52, "asymmetry": 0.95, "isotope": "137Ba", "quadrupole_coupling_size_MHz": 14.4, "highest_NQR_line_MHz": 8.21}, "La": {"Vzz_1e21_V_per_m2": 2.61, "asymmetry": 0.62, "Vzz_axis": "along b", "isotope": "139La", "quadrupole_coupling_size_MHz": 13.0, "highest_NQR_line_MHz": 2.67}, "Pd": {"Vzz_1e21_V_per_m2": null}, "S1": {"Vzz_1e21_V_per_m2": 8.94, "asymmetry": 0.76, "isotope": "33S", "quadrupole_coupling_size_MHz": 15.0, "highest_NQR_line_MHz": 8.18}, "S2": {"Vzz_1e21_V_per_m2": 6.77, "asymmetry": 0.07, "isotope": "33S", "quadrupole_coupling_size_MHz": 11.4, "highest_NQR_line_MHz": 5.69}}}, "ground_state": {"method": "r²SCAN+rVV10", "program": "dft", "energy_above_hull_meV_per_atom": 95, "magnetic_order": "none", "kind_of_order_is_decided_in_this_method": false}, "notes_on_the_results": {"notes": ["In 10²¹ V/m², Vzz comes out as −7.19 (asymmetry 0.59) at Pd. That isn't given as a value, since it's what is left of large parts that cancel, on which our codes have disagreed.", "At Ba, S1 and S2, a coarser mesh of k-points may change the gradient by up to a quarter, or by 0.04 × 10²¹ V/m² where it is small.", "Where the asymmetry is near 1, Vzz's sign and axis say little.", "The remaining notes are on the crystal's structure and ground state.", "The magnetic order is undecided, since the lowest states are too close to rank with confidence."]}, "run_times": {"this_property": ["r²SCAN+rVV10 single point with electric field gradients, 2 runs (12 atoms): 18 s (288 k-points) and 22 s (648 k-points) on 16 vCPUs (Intel Xeon)."]}}